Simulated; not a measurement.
{"formula": "HfNiGe", "space_group": "Pnma", "property": "orbital make-up of the electronic states", "method": {"name": "r²SCAN, with Löwdin's projections of the states", "program": "our DFT code", "known_error": "In our tests on 61 crystals, our DFT code and VASP agreed within 0.05 eV on a centre and 1 point on a share nine times in ten, but another choice of orbitals often changes a share by 10 to 60% of itself, and typically moves a centre by 0.1 eV, or by 0.3 for an early metal's d and 0.7 for a metal's p."}, "notes": ["Our DFT code projects the states on free atoms' orbitals, made orthogonal by Löwdin's method, and our own script averages over energy, so counts and shares are approximate.", "A shell's centre is the mean energy of the middle 80% of its filled states, over all its element's atoms, and its marks are the means around their 10% and 90% points. Its count includes its share of the bonds, so a formally empty shell has one too.", "Energies are from the Fermi level, and states are counted down to −12 eV, or −17 for Hf 5d, Ge 4s and Ge 4p. A shell may have gaps between its marks, so its centre is a mean and needn't be a level. Weight in a distant band can pull a mark far out, and the centre too.", "Densities of states are of both spins, and are converged to about 5%, except beside narrow peaks and in dips. Those at the Fermi level are averaged over about 0.1 eV, so beside a steep edge they take in its tail.", "The rest of the states lies in shells that aren't named, such as most elements' outer s, or in no orbital, as between the atoms. Most metals' empty p shells aren't projected on, so their neighbours' counts and shares take in part of that weight.", "These states are calculated without spin–orbit coupling, which would split Hf 5d.", "The remaining notes are on the crystal's structure and ground state.", "A real form can lie above another if it is made at high pressure or temperature. DFT can also misrank two forms, as r²SCAN puts rutile above anatase, and hcp Co above bcc."], "values": {"filled_shells": {"Hf 5d": {"electrons_per_atom": 3.1, "centre_eV": -2.82, "lower_mark_eV": -7.5, "upper_mark_eV": -0.6}, "Ni 3d": {"electrons_per_atom": 8.9, "centre_eV": -2.34, "lower_mark_eV": -3.9, "upper_mark_eV": -1.1}, "Ge 4s": {"electrons_per_atom": 1.3, "centre_eV": -9.79, "lower_mark_eV": -11.0, "upper_mark_eV": -6.2}, "Ge 4p": {"electrons_per_atom": 3.2, "centre_eV": -3.81, "lower_mark_eV": -6.0, "upper_mark_eV": -1.2}}, "states_at_the_fermi_level_per_eV_per_atom": 0.12, "mean_states_per_eV_per_atom_in_ranges_from_the_fermi_level": {"−1.5 to 0 eV": 0.62, "−0.3 to 0 eV": 0.15, "0 to 0.3 eV": 0.38, "0 to 1.5 eV": 0.44}, "shares_at_the_fermi_level_percent": {"Hf 5d": 44, "Ni 3d": 40, "Ge 4p": 11, "the rest": 4}, "states_at_the_fermi_level_per_eV_per_atom_of_its_element": {"Hf 5d": 0.16, "Ni 3d": 0.15, "Ge 4s": 0.001, "Ge 4p": 0.04}}, "structure": {"cell": {"a": 6.49, "b": 3.848, "c": 7.269}, "sites": [["Hf", "4c", 0.0184, 0.25, 0.1902], ["Ni", "4c", 0.1389, 0.25, 0.5622], ["Ge", "4c", 0.2652, 0.25, 0.8851]], "relaxed_in": "r²SCAN", "starting_structure": "a calculated one from the Materials Project"}, "ground_state": {"method": "r²SCAN", "program": "our DFT code", "energy_above_hull_meV_per_atom": 37, "magnetic_order": "none"}, "notes_on_the_results": {"notes": ["Within 1.5 eV of the Fermi level the density of states, per eV and atom and averaged over about 0.1 eV, is highest (1.00) at −0.75 eV. It stays above half of that from −2.93 to −0.38 eV. Within 1.5 eV of the Fermi level it is lowest (0.097) at −0.05 eV.", "The remaining notes are on the crystal's structure and ground state.", "The crystal lies 37 meV per atom above another structure of this formula, one built by analogy with a form of HfNiSn, in space group F-43m."]}, "run_times": {"this_property": ["Our DFT code, r²SCAN single point with density of states (12 atoms, 270 k-points, 1,530-point k-mesh for the density of states): 36 s on 16 vCPUs (AMD EPYC)."]}}